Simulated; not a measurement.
{"formula": "AgMgAsO4", "space_group": "I-4", "property": "point defect", "of": {"defect": "Al on Mg's site"}, "method": {"name": "r²SCAN supercell at one k-point, searched from several starting structures in PBEsol, corrected for its size, and set against HSE06's band edges", "program": "VASP 6.6.1, with our DFT code for the band edges and the permittivity, and pydefect 0.10.1 for the correction"}, "notes": ["Charges from +1 to −1 were calculated, in a supercell of 56 atoms whose images lie 10.5 Å apart. There, at one mean-value k-point, away from Γ, VASP relaxed eight defect structures with PBEsol, and then, with r²SCAN, the best at each charge that the defect held. A relaxation stops, often at its first step in the second functional, once it is predicted to gain under 4 meV more in the first or 8 meV in the second, and that gain is counted. One that runs out of steps may have up to 50 meV left. The size correction (after Kumagai and Oba) uses a static permittivity of 5.5 to 7.8 by axis.", "The remaining notes are on the crystal's structure and ground state.", "r²SCAN puts Cu's and Ag's filled d levels too high, so such a compound's gap is typically 0.8 to 1.5 eV too narrow, and can close."], "caution": "Some of these results are doubtful; see the notes after them.", "structure": {"cell": {"a": 5.25, "c": 7.857}, "sites": [["Ag", "2a", 0, 0, 0], ["Mg", "2b", 0, 0, 0.5], ["As", "2c", 0, 0.5, 0.25], ["O", "8g", 0.1494, 0.2806, 0.3713]], "relaxed_in": "r²SCAN", "starting_structure": "a calculated one from the Alexandria database"}, "values": {"host_band_gap_eV": 3.52, "stable_charges": [1, 0], "further_charges_may_be_stable": true, "transition_levels": [{"charges": "+1/0", "above_valence_band_eV": null, "below_conduction_band_eV": null}], "formation_energy_with_fermi_level_at_valence_band_top_eV": {"+1": -1.43, "0": null, "-1": 5.46}, "formation_energy_with_fermi_level_in_mid_gap_eV": 0.33, "growth_for_these_energies": {"chemical_potentials_from_elements_at_0_K_eV": {"Al": -6.99, "Mg": -5.69}, "in_equilibrium_with": ["the phases into which the crystal would decompose, in its place", "elemental Ag", "solid AgMg₄(AsO₄)₃ (structure by analogy)", "solid Ag₃AsO₄ (structure by analogy)", "solid AlAsO₄ from the Materials Project", "solid MgAs₂O₆ (structure by analogy)"]}}, "ground_state": {"method": "r²SCAN", "program": "our DFT code", "energy_above_hull_meV_per_atom": 55, "magnetic_order": "none"}, "notes_on_the_results": {"notes": ["Aligned by the mean electrostatic potential, HSE06's valence-band top lies 0.94 eV below r²SCAN's, and its conduction-band bottom 0.45 eV above r²SCAN's, whose gap is 2.12 eV with the supercell's settings. Unless it is said below, a deep level stays put while those edges move, so its depth changes by that edge's shift.", "The level (+1/0) isn't settled: at a charge of 0, the search for a trapped electron found only one that has at most a quarter of its orbital on any one atom, and whose depth this method can't give. Such a carrier can still be a small polaron that one atom shares with its neighbours. By r²SCAN or r²SCAN+rVV10, with the self-interaction taken out, most that we examined had over two thirds of their orbital on seven atoms. Whatever that state's energy, the charges +1 and −1 cross 3.45 eV above the valence-band top and 0.07 eV below the conduction-band bottom, so the donor level is at least that deep. It isn't known whether the defect can turn negative.", "At a charge of +1, it has 4 O at 1.77 Å, where Mg had 4 O at 1.95 Å.", "At a charge of −1 it or the atoms near it can rearrange, but the best such structure that was found misses being stable by 0.01 eV where it comes nearest: it has 4 O at 1.71 to 1.80 Å, where Mg had 4 O at 1.95 Å, and one O atom has moved 0.8 Å away from the defect's site.", "By these energies the crystal can't form from O₂ at 1000 K and 1 bar (−1.10 eV for O), so, of the growths that its competing phases allow, the one that needs the least of that gas is taken, whether or not it is the best. These energies put the crystal 55 meV per atom above its competing phases of other formulas, so it is taken as level with them, which narrows the chemical potentials' range or fixes them.", "At a charge of −1 the extra electrons spread widely from each of the search's usual starting structures that settled in PBEsol, whose conduction band lies too low. So two distorted starting structures were relaxed again at a k-point where that band lies 0.73 eV higher. The lowest structure that kept those electrons localised was relaxed in r²SCAN at the usual k-point, and kept them there too.", "These further numbers aren't settled. At a charge of 0 the search for a trapped electron found one that is bound by 0.38 eV, but only 22% of it lies on its leading atom. The distortion that traps the electron costs 1.85 eV, so that its light would peak at 1.28 eV.", "These numbers aren't settled, and are only for information. With the Fermi level at the valence-band top, the formation energy came out at 1.94 eV or less at a charge of 0. A bound isn't a run's energy, but that of the next charge with a weakly bound carrier added.", "With the Fermi level less than 1.43 eV above the valence-band top its energy is below zero, so it would form until it had pushed the Fermi level back. No growth is in equilibrium with so unstable a crystal. Its own atoms' chemical potentials are on average 0.06 eV higher than those that are used, and one element's may be many times that, which would shift the formation energies, but not the levels.", "Only the nearest neighbours are listed, so longer bonds may be left out. HSE06 often makes so wide a gap too narrow, by a few tenths of an eV or, in the widest, by over 2 eV, so levels may lie further from one edge or both than is given, and one just inside the true gap may be missed. The edges' error also passes into the formation energies of charged states, and of those with a shallow or localised carrier."], "on_the_method": {"known_error": "Twenty donors' levels were 0.15 eV from measured ones on average, but the seven deeper than 0.1 eV were 0.4 off and the worst 1.4; formation energies were 0.5 eV off for Schottky and Frenkel pairs, nearly all in halides, and a like calculation of neutral oxygen vacancies was 0.8 eV off."}}, "run_times": {"this_property": ["Our DFT code, r²SCAN single point (7 atoms, 72 k-points): 6 s on 4 vCPUs (AMD EPYC).", "Our DFT code, HSE06 single point with band energies (7 atoms, 5×5×5 k-mesh, bands at 1 k-point): 24 s on 16 vCPUs (AMD EPYC).", "Our DFT code, r²SCAN single point with band energies (7 atoms, 6×6×6 k-mesh, bands at 4 k-points): 8 s on 4 vCPUs (AMD EPYC).", "Our DFT code, r²SCAN DFPT Γ-point phonons, permittivity and Born charges with their ground state (7 atoms, 5×5×5 k-mesh, further k-points of its own for the field's response): 15 s on 16 vCPUs (AMD EPYC).", "pydefect, finite-size charge corrections, 11 runs: 2 s each on 4 vCPUs (AMD EPYC), summing to 22 s.", "Its runs, timed or not, include those on the perfect crystal, and any on an element, but not those behind its hull of competing phases."]}}